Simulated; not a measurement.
{"formula": "MnNi2", "space_group": "C2/m", "property": "plasma frequency and Fermi velocity", "method": {"name": "r²SCAN", "program": "The DFT code and BoltzTraP2 26.3.1", "known_error": "In our tests on 28 metals, its plasma frequencies missed the measured ones by 13% in the median and were mostly too high, most of all in the magnets Fe and FeSn, at 1.7 and 2.6 times the measured."}, "notes": ["BoltzTraP2 interpolated the bands from 853 irreducible k-points. The sums over the Fermi surface are at 300 K, without spin–orbit coupling. The plasma frequency is Drude's, unscreened. All electrons are taken to have one mean free path λ, which isn't calculated. Correlations that make electrons heavier are left out.", "These are the figures of the magnetic order that is given, and can change much with that order.", "The remaining notes are on the crystal's structure and ground state.", "r²SCAN can give a metal moments that are too large, or that the real one lacks, and can choose the wrong order.", "r²SCAN's large moments on Mn made several metals' volumes over 5% too large in our tests."], "values": {"plasma_frequency_eV": 5.27, "rms_fermi_velocity_1e5_m_per_s": 5.14, "resistivity_times_mean_free_path_1e-16_ohm_m2": 11.0, "lowest_plasma_frequency_eV": 5.01, "highest_plasma_frequency_eV": 5.42, "resistivity_times_mean_free_path_along_best_axis_1e-16_ohm_m2": 9.92, "resistivity_times_mean_free_path_along_worst_axis_1e-16_ohm_m2": 13.2, "spin_polarisation_of_current_percent": 62}, "structure": {"cell": {"a": 7.82, "b": 3.672, "c": 5.005, "beta": 105.25}, "sites": [["Mn", "4i", 0.3445, 0, 0.1798], ["Ni", "2a", 0, 0, 0], ["Ni", "2c", 0, 0, 0.5], ["Ni", "4i", 0.3267, 0, 0.6661]], "relaxed_in": "r²SCAN", "starting_structure": "a calculated one from the Alexandria database"}, "ground_state": {"method": "r²SCAN", "program": "dft", "energy_above_hull_meV_per_atom": 54, "magnetic_order": "ferromagnetic"}, "notes_on_the_results": {"notes": ["The plasma frequency is 5.42 eV normal to the ab plane, 5.37 along b and 5.01 along a, with a root mean square of 5.27.", "The resistivity times λ is 9.92 × 10⁻¹⁶ Ω m² along b, 10.5 at 6° from the normal to the ab plane and 13.2 at 6° from a, with a harmonic mean of 11.0.", "The mean plasma frequency is 4.74 eV for the majority spin and 2.29 eV for the minority spin, which add in squares. In these sums the two spins have 0.15 and 0.31 states per eV and atom, with root-mean-square velocities of 8.08 and 2.72 × 10⁵ m/s. With one relaxation time, the current's spin polarisation is 62%, in favour of the majority spin."]}, "run_times": {"this_property": ["r²SCAN single point with band energies, 4 runs (6 atoms, 1,280 k-points, spin-polarised): from 17 s (bands at 262 k-points) to 22 s (bands at 320 k-points) on 16 vCPUs (AMD EPYC), summing to 83 s.", "BoltzTraP2, band interpolation and Boltzmann transport, 2 runs (6 atoms, 10 bands): 27 s (262 irreducible k-points) and 37 s (853 irreducible k-points) on 4 vCPUs (AMD EPYC).", "Together these used 26 vCPU-minutes."]}}